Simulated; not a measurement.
{"series": "The ions of IrH₄₋ₙClₙ, in the gas", "what_changes": "the number of H ligands that Cl replaces, n", "about": "These values are gathered from the members' own records, and the series may have further members that aren't given here. A pair of members is compared in the methods that have both. The methods disagree on it if two put it in opposite orders, each by more than any stated margin, and it's otherwise too close to tell if one is within that margin. Signs are counted likewise. A percentage is null where the mean size is within the margin. Agreement between methods doesn't show that they're right.", "quantities": [{"quantity": "the vertical ionisation energy, in eV", "methods_and_checks": ["Single points in PySCF, in a triple-zeta basis with diffuse functions (quadruple zeta for CCSD(T)), on ωB97X-D3(BJ) structures, with a shared spin–orbit shift and, unless the value is vertical, zero-point energy. A member may never have been made. The check that follows covers only the members that are marked as within it. On 24 measured vertical ionisation energies of transition metals' compounds (d⁰ and d¹⁰ halides and oxides, metallocenes and two carbonyls), ωB97M-V is off by a mean of 0.22 eV (2.3%), which passes the limit of 5% that was set beforehand, as do its trends."], "members": [{"member": "IrH2Cl2", "ωB97M-V": 9.63, "PBE0-D3(BJ)": 9.39, "r²SCAN-D4": 9.15, "B2GP-PLYP-D3(BJ)": 9.38, "CCSD(T)": 9.51}, {"member": "IrHCl3", "note": "In ωB97M-V, IrHCl3⁺ at the neutral's structure is a mixture of spins (⟨S²⟩ is 0.23, against 0.00 for a pure singlet), and no energy is corrected for that.", "ωB97M-V": 9.66, "PBE0-D3(BJ)": 9.43, "r²SCAN-D4": 9.17, "B2GP-PLYP-D3(BJ)": 9.32, "CCSD(T)": 9.45}, {"member": "IrCl4", "ωB97M-V": 11.04, "PBE0-D3(BJ)": 10.59, "r²SCAN-D4": 10.33, "B2GP-PLYP-D3(BJ)": 10.82, "CCSD(T)": 10.84}], "agreement": {"margin": 0.05, "all methods": {"on_each_member's_sign": {"agree": 3, "disagree": 0}, "on_each_pair's_order": {"agree": 2, "disagree": 0, "too_close_to_tell": 1}}, "PBE0-D3(BJ) against ωB97M-V": {"on_each_member's_sign": {"agree": 3, "disagree": 0}, "on_each_pair's_order": {"agree": 2, "disagree": 0, "too_close_to_tell": 1}, "mean_difference": -0.307, "mean_absolute_difference_as_percent_of_the_mean_size": 3.0, "mean_absolute_difference_in_changes_between_members_as_percent_of_their_mean_size": 15.6}, "r²SCAN-D4 against ωB97M-V": {"on_each_member's_sign": {"agree": 3, "disagree": 0}, "on_each_pair's_order": {"agree": 2, "disagree": 0, "too_close_to_tell": 1}, "mean_difference": -0.56, "mean_absolute_difference_as_percent_of_the_mean_size": 5.5, "mean_absolute_difference_in_changes_between_members_as_percent_of_their_mean_size": 16.3}, "B2GP-PLYP-D3(BJ) against ωB97M-V": {"on_each_member's_sign": {"agree": 3, "disagree": 0}, "on_each_pair's_order": {"agree": 2, "disagree": 0, "too_close_to_tell": 1}, "mean_difference": -0.27, "mean_absolute_difference_as_percent_of_the_mean_size": 2.7, "mean_absolute_difference_in_changes_between_members_as_percent_of_their_mean_size": 8.5}, "CCSD(T) against ωB97M-V": {"on_each_member's_sign": {"agree": 3, "disagree": 0}, "on_each_pair's_order": {"agree": 2, "disagree": 0, "too_close_to_tell": 1}, "mean_difference": -0.177, "mean_absolute_difference_as_percent_of_the_mean_size": 1.7, "mean_absolute_difference_in_changes_between_members_as_percent_of_their_mean_size": 6.4}}}, {"quantity": "the adiabatic ionisation energy, in eV", "methods_and_checks": ["Single points in PySCF, in a triple-zeta basis with diffuse functions (quadruple zeta for CCSD(T)), on ωB97X-D3(BJ) structures, with a shared spin–orbit shift and, unless the value is vertical, zero-point energy. A member may never have been made. Each ion has the lowest form that any start reached. Other isomers weren't searched for, and may lie lower. The check that follows covers only the members that are marked as within it. On 23 measured adiabatic ionisation energies of transition metals' compounds (small oxides, carbonyls, Cp compounds and three monofluorides), ωB97M-V is off by a mean of 0.22 eV (2.9%), which passes the limit of 5% that was set beforehand, as do its trends."], "members": [{"member": "IrH2Cl2", "ωB97M-V": 9.44, "PBE0-D3(BJ)": 9.21, "r²SCAN-D4": 9.01, "B2GP-PLYP-D3(BJ)": 9.22, "CCSD(T)": 9.36}, {"member": "IrHCl3", "ωB97M-V": 9.27, "PBE0-D3(BJ)": 9.1, "r²SCAN-D4": 8.95, "B2GP-PLYP-D3(BJ)": 8.98, "CCSD(T)": 9.12}, {"member": "IrCl4", "ωB97M-V": 9.42, "PBE0-D3(BJ)": 9.33, "r²SCAN-D4": 9.23, "B2GP-PLYP-D3(BJ)": 9.13, "CCSD(T)": 9.37}], "agreement": {"margin": 0.05, "all methods": {"on_each_member's_sign": {"agree": 3, "disagree": 0}, "on_each_pair's_order": {"agree": 2, "disagree": 1}}, "PBE0-D3(BJ) against ωB97M-V": {"on_each_member's_sign": {"agree": 3, "disagree": 0}, "on_each_pair's_order": {"agree": 2, "disagree": 0, "too_close_to_tell": 1}, "mean_difference": -0.163, "mean_absolute_difference_as_percent_of_the_mean_size": 1.7, "mean_absolute_difference_in_changes_between_members_as_percent_of_their_mean_size": 82.4}, "r²SCAN-D4 against ωB97M-V": {"on_each_member's_sign": {"agree": 3, "disagree": 0}, "on_each_pair's_order": {"agree": 2, "disagree": 0, "too_close_to_tell": 1}, "mean_difference": -0.313, "mean_absolute_difference_as_percent_of_the_mean_size": 3.3, "mean_absolute_difference_in_changes_between_members_as_percent_of_their_mean_size": 141.2}, "B2GP-PLYP-D3(BJ) against ωB97M-V": {"on_each_member's_sign": {"agree": 3, "disagree": 0}, "on_each_pair's_order": {"agree": 2, "disagree": 0, "too_close_to_tell": 1}, "mean_difference": -0.267, "mean_absolute_difference_as_percent_of_the_mean_size": 2.8, "mean_absolute_difference_in_changes_between_members_as_percent_of_their_mean_size": 41.2}, "CCSD(T) against ωB97M-V": {"on_each_member's_sign": {"agree": 3, "disagree": 0}, "on_each_pair's_order": {"agree": 2, "disagree": 0, "too_close_to_tell": 1}, "mean_difference": -0.0933, "mean_absolute_difference_as_percent_of_the_mean_size": 1.0, "mean_absolute_difference_in_changes_between_members_as_percent_of_their_mean_size": 58.8}}}, {"quantity": "the adiabatic electron affinity, in eV", "methods_and_checks": ["Single points in PySCF, in a triple-zeta basis with diffuse functions (quadruple zeta for CCSD(T)), on ωB97X-D3(BJ) structures, with a shared spin–orbit shift and, unless the value is vertical, zero-point energy. A member may never have been made. Each ion has the lowest form that any start reached. Other isomers weren't searched for, and may lie lower. The check that follows covers only the members that are marked as within it. On 36 measured adiabatic electron affinities of transition metals' compounds (mostly oxides and carbonyls, with only two halides), ωB97M-V is off by a mean of 0.20 eV (9.8%), which passes the limit of 12% that was set beforehand, as do its trends."], "members": [{"member": "IrH2Cl2", "ωB97M-V": 3.02, "PBE0-D3(BJ)": 2.84, "r²SCAN-D4": 2.73, "B2GP-PLYP-D3(BJ)": 2.97, "CCSD(T)": 3.04}, {"member": "IrHCl3", "ωB97M-V": 3.59, "PBE0-D3(BJ)": 3.32, "r²SCAN-D4": 3.14, "B2GP-PLYP-D3(BJ)": 3.41, "CCSD(T)": 3.53}, {"member": "IrCl4", "ωB97M-V": 4.83, "PBE0-D3(BJ)": 4.41, "r²SCAN-D4": 4.14, "B2GP-PLYP-D3(BJ)": 4.48, "CCSD(T)": 4.65}], "agreement": {"margin": 0.05, "all methods": {"on_each_member's_sign": {"agree": 3, "disagree": 0}, "on_each_pair's_order": {"agree": 3, "disagree": 0}}, "PBE0-D3(BJ) against ωB97M-V": {"on_each_member's_sign": {"agree": 3, "disagree": 0}, "on_each_pair's_order": {"agree": 3, "disagree": 0}, "mean_difference": -0.29, "mean_absolute_difference_as_percent_of_the_mean_size": 7.6, "mean_absolute_difference_in_changes_between_members_as_percent_of_their_mean_size": 13.3}, "r²SCAN-D4 against ωB97M-V": {"on_each_member's_sign": {"agree": 3, "disagree": 0}, "on_each_pair's_order": {"agree": 3, "disagree": 0}, "mean_difference": -0.477, "mean_absolute_difference_as_percent_of_the_mean_size": 12.5, "mean_absolute_difference_in_changes_between_members_as_percent_of_their_mean_size": 22.1}, "B2GP-PLYP-D3(BJ) against ωB97M-V": {"on_each_member's_sign": {"agree": 3, "disagree": 0}, "on_each_pair's_order": {"agree": 3, "disagree": 0}, "mean_difference": -0.193, "mean_absolute_difference_as_percent_of_the_mean_size": 5.1, "mean_absolute_difference_in_changes_between_members_as_percent_of_their_mean_size": 16.6}, "CCSD(T) against ωB97M-V": {"on_each_member's_sign": {"agree": 3, "disagree": 0}, "on_each_pair's_order": {"agree": 3, "disagree": 0}, "mean_difference": -0.0733, "mean_absolute_difference_as_percent_of_the_mean_size": 2.3, "mean_absolute_difference_in_changes_between_members_as_percent_of_their_mean_size": 11.0}}}, {"quantity": "the peak of the total cross section for ionisation by electrons, in Å²", "methods_and_checks": ["The binary-encounter-Bethe (BEB) model, on PySCF's Hartree–Fock orbitals with its threshold moved to DFT's ionisation energy, or on G₀W₀'s levels from ωB97X-D3(BJ). Both have core potentials beyond Ne. On 1 measured peak cross section of a transition metal's compound, BEB on Hartree–Fock's levels is off by 0.30 Å² (2.0%), but that is too few to judge."], "members": [{"member": "IrH2Cl2", "BEB on Hartree–Fock's levels": 11.9, "BEB on G₀W₀'s levels": 14.1}, {"member": "IrHCl3", "BEB on Hartree–Fock's levels": 13.9, "BEB on G₀W₀'s levels": 16.7}, {"member": "IrCl4", "BEB on Hartree–Fock's levels": 15.7, "BEB on G₀W₀'s levels": 19.3}], "agreement": {"BEB on G₀W₀'s levels against BEB on Hartree–Fock's levels": {"on_each_member's_sign": {"agree": 3, "disagree": 0}, "on_each_pair's_order": {"agree": 3, "disagree": 0}, "mean_difference": 2.87, "mean_absolute_difference_as_percent_of_the_mean_size": 20.7, "mean_absolute_difference_in_changes_between_members_as_percent_of_their_mean_size": 36.8}}}, {"quantity": "the mean static electronic polarisability, in Å³", "methods_and_checks": ["ωB97M-V without its VV10 term, in PySCF, with all electrons in x2c-TZVPPall and diffuse functions. The polarisability is the electronic part alone, from the dipole in small static fields. The check that follows covers only the members that are marked as within it. On 16 measured polarisabilities (of hydrides, halides, three metallocenes and OsO4), ωB97M-V is off by a mean of 0.31 Å³ (3.6%), which passes the limit of 6% that was set beforehand, as do its trends."], "members": [{"member": "IrH2Cl2", "ωB97M-V": 10.8}, {"member": "IrHCl3", "ωB97M-V": 13.0}, {"member": "IrCl4", "ωB97M-V": 16.8}]}]}